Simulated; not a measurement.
{"title": "Selective deposition: a molecule's loss from a full layer of BuNH₂ [butylamine] on amorphous HfO₂ with 6.7 OH per nm², by heat", "notation": "A star marks what is bound to the surface. Where an atom or a bond is called the face's, it may be the layer's.", "scope": "Only a few sorts of loss were searched, and “the by-product” is whatever leaves the layer. The molecule's going back as it came isn't among them. A step that takes a proton of the face's was tried only for a molecule with one nearby. No other isomer of what leaves was searched.", "series": [{"series": "Selective deposition: a molecule's loss from a layer of BuNH₂ [butylamine] on each surface, by heat", "what_changes": "the surface"}, {"series": "Selective deposition: a molecule's loss from a layer of each inhibitor on amorphous HfO₂ with 6.7 OH per nm², by heat", "what_changes": "the inhibitor"}], "method": {"slab": "The slab was cut from a glass that the learned potential PET-MAD-S 1.6 quenched from the melt, and that r²SCAN+rVV10 relaxed to zero stress. Its lower part is held, and carries three split water molecules. That potential placed the water, and annealed the slab, and r²SCAN+rVV10 then chose among several forms. It carries a layer of C₄H₁₀N from BuNH₂, held by N–Hf bonds, in place of some of the face's OH (BuNH₂ + OH* → C₄H₁₀N* + H₂O), with 5 in the cell, or 4.2 per nm². Learned potentials proposed that packing, and it's full by our own criterion. For each sort of loss up to three molecules were tried, from the half that the potential finds better held (or the nearest pairs, for a disulfide), and the easiest is given. A weaker one may go sooner, and the last ones later. For this record DFT relaxed all but the 49 held atoms of the slab's 170 (Hf₂₈C₂₀H₅₉N₅O₅₈), in a periodic cell of 11.05 by 10.82 Å at 92° (1.19 nm²) that is 32.5 Å high.", "dft": "Plane-wave PAW DFT, with a cutoff of 540 eV (around which the plane waves fade out), the Γ point alone, Gaussian smearing of 0.01 eV and a dipole correction. Each gas is one molecule in a box, at the same cutoff. Structures were converged on r²SCAN+rVV10's own forces, to 0.03 eV/Å unless a doubt says otherwise, by our optimiser, in which a learned potential only chooses the next point. Each energy is then a single point with a search for lower electronic states, magnetic ones included. The values in HSE06-D3(BJ), optB88-vdW, rev-vdW-DF2 and ωB97M-V are such single points on r²SCAN+rVV10's structures, and not those methods' own minima or saddles.", "search_for_reactions": "The sorts of reaction were chosen by rule, from the molecule's groups and the face's sites. Each was searched with the potential PET-MAD (PET-MAD-S 1.6, learned from r²SCAN without spin), with D3(BJ) added, from many conformers at a few sites of each kind, by climbing from half-made bonds and by driving them. DFT followed the likeliest paths of the likeliest sorts, going by their tops and by how firmly their products are held. A product is its own path's, and a lower one may lie at another site. A saddle has a negative curvature in DFT, and was followed down on both sides. No barrier was searched for between the layer and a path's own start. A lower path, or another reaction altogether, may exist.", "warnings": "The optimiser's points go through the program's interface for dynamics, which can warn of a trajectory's energy whenever the search jumps to an unrelated structure. A real change of electronic state at a given structure shows against its single point, and is then listed as a doubt.", "states": "All of these are r²SCAN+rVV10's, unless a key names another method. An atom's number is its place in the cell, and a bonded neighbour is any atom within about 1.3 times the sum of the covalent radii, which at a saddle can be a mere contact. Energies count from the surface before the step, with any arriving gas far away. An imaginary wavenumber is from DFT's curvature along a direction that the optimiser's model gave, so its size is a lower limit. A slab's gap and edges are those of the whole thin slab at its k-points, surface states and underside included, so they aren't the material's own. Where a molecule has no bound empty level, its LUMO is a state of its box. The dipole is the whole cell's, and is positive where its positive end is on top. Lists of vibrations hold the other atoms still, and so can give a smaller imaginary one. Positions are those of the molecule and the atoms that hold it, with the vacuum along +z."}, "known_errors": ["This method's transition states missed our check against measurements: r²SCAN+rVV10 put 18 of 19, mostly of small molecules on silicon and metals, lower against the gas than experiments do, and was off by 0.38 eV on average (76% of their mean size, or 3.7 decades in a rate at 250 °C), and rev-vdW-DF2 by 0.30 eV (59%). A second check judged r²SCAN+rVV10's mean errors by pass marks that we fixed beforehand. Its measurements are mostly of small molecules, and its desorptions mostly of weakly bound ones, near 200 K. The 55 free-energy barriers to desorption from metals were 22% off, mostly too high, which passes, but is no better than guessing one value for all (rev-vdW-DF2 was 30% off, mostly too low, and misses). Without Au and Ag r²SCAN+rVV10's error is 32%, which would miss. The 31 on bare oxides and graphite were 18% off, which passes (rev-vdW-DF2 was 29% off, and misses). The 20 prefactors of desorption were 1.5 decades off, mostly too high, which only just passes, but is no better than guessing one value for all. The 16 free-energy barriers to a first reaction on metals were 26% off, mostly too low, which misses (rev-vdW-DF2 was 26% off, mostly too low, and misses). The 14 free-energy barriers to a layer's decomposition on metals were 51% off, mostly too high, which misses, and is no better than guessing one value for all (rev-vdW-DF2 was 50% off, and misses). The worst was four times too high, in a perfect layer that left its fragments no free site, and 3 more layers gave no value. The 10 chances that a precursor reacts at a collision were 4.2 decades off, too high in 8, which misses, and is no better than guessing one value for all (rev-vdW-DF2 was 4.0 decades off, too high in 8, and misses). About half of those references are our estimates from the dose that saturates a face, whereas the calculation is for its best site. The 12 chances that H₂ or CH₄ reacts at a collision with a metal were 1.6 decades off, too high in 12, which passes (rev-vdW-DF2 was 1.0 decades off, too high in 10, and passes). The 43 full layers' densities were 27% off, which misses. On metals the outcome was right for 42 of 43 molecules that react on heating, and 18 of 27 that leave whole, which misses. Another 5 of its slowest cases hadn't ended. No rate was checked for a precursor of Mo, Ru or Hf, on a native oxide, or for any precursor on a layer.", "Outside the rates, energies are electronic ones, extrapolated to no smearing, with no zero-point, thermal or entropy terms and no spin–orbit coupling. They hold for this slab and coverage, and the slab's size wasn't varied for this case.", "The layer is one small, perfect patch, and its neighbours' rearranging adds noise to every energy. A molecule beside a gap, a step or an earlier loss may go much sooner. One that has made further bonds to the face or to its neighbours, which this layer leaves out, may go much later.", "These are calculated steps on ideal slabs, and no forecast of whether or where a film grows, even where the methods agree. A rule that we built on such steps called 22 of 50 published cases of selective deposition rightly (44%), where always saying “no selectivity” gets 25."], "doubts": ["This is one patch of 1.2 nm² of one glass, whose sites differ from each other and from other patches'."], "reactions": [{"sort": "leaving with a proton of the face's", "equation": "C₄H₁₀N* + H* → BuNH₂", "reacting_bonds": {"where_the_path's_search_began": "with the proton of an OH bonded to two Hf, for the first molecule that was tried", "bonds_to_form": ["H93–N160"], "bonds_to_break": ["O92–H93"], "bonds_free_to_break_or_stay": ["N160–Hf55"]}, "outcome": "One saddle was found on the path.", "values": [{"quantity": "energy of the highest saddle, from the surface before it", "eV": {"r²SCAN+rVV10": 0.71, "HSE06-D3(BJ)": 0.7, "optB88-vdW": 0.7, "rev-vdW-DF2": 0.66, "ωB97M-V": 0.82}, "agreement": "The slab's 5 methods with dispersion agree on the sign, and span 0.16 eV, or 23% of r²SCAN+rVV10's value."}, {"quantity": "reaction energy with all the products on the surface, from the surface before it", "eV": {"r²SCAN+rVV10": 0.14, "HSE06-D3(BJ)": 0.13, "optB88-vdW": 0.1, "rev-vdW-DF2": 0.09, "ωB97M-V": 0.17}, "agreement": "The slab's 5 methods with dispersion agree on the sign, and span 0.08 eV, or 57% of r²SCAN+rVV10's value."}, {"quantity": "reaction energy with the by-product in the gas, from the surface before it", "eV": {"r²SCAN+rVV10": 1.07, "HSE06-D3(BJ)": 1.03, "optB88-vdW": 1.15, "rev-vdW-DF2": 0.91, "ωB97M-V": 1.19}, "agreement": "The slab's 5 methods with dispersion agree on the sign, and span 0.28 eV, or 26% of r²SCAN+rVV10's value."}, {"quantity": "desorption energy of the by-product, which includes the surface's relaxation afterwards, with no barrier searched for", "eV": {"r²SCAN+rVV10": 0.93, "HSE06-D3(BJ)": 0.9, "optB88-vdW": 1.05, "rev-vdW-DF2": 0.82, "ωB97M-V": 1.02}, "agreement": "The slab's 5 methods with dispersion agree on the sign, and span 0.23 eV, or 25% of r²SCAN+rVV10's value."}], "states": [{"state": "the path's start", "is": "a minimum", "energy_eV": 0.05, "lengths_Å": {"H93–N160": 2.63, "O92–H93": 0.96, "N160–Hf55": 2.08}}, {"state": "the saddle", "is": "a saddle", "energy_eV": 0.71, "lengths_Å": {"H93–N160": 1.4, "O92–H93": 1.12, "N160–Hf55": 2.24}, "angles_deg": {"O92–H93–N160": 146, "Hf55–N160–H93": 70}, "imaginary_wavenumber_per_cm": 700, "bonded_neighbours_Å": {"Hf55": "O70 2.05, O80 2.06, O92 2.20, O51 2.35, H93 2.19, N160 2.24, N145 2.29, N130 2.35", "O92": "H93 1.12, Hf82 2.01, Hf55 2.20", "H93": "O92 1.12, Hf55 2.19", "N160": "H170 1.01, C159 1.46, Hf55 2.24"}, "bader_charges_e": {"Hf55": 2.65, "O92": -1.32, "H93": 0.58, "N160": -1.28}, "gap_eV": {"r²SCAN+rVV10": 3.72, "HSE06-D3(BJ)": 4.73}, "dipole_e_Å": 0.61, "other_bonds_since_the_reactants": "O51–Hf55 formed"}, {"state": "the path's end", "is": "a minimum", "energy_eV": 0.14, "lengths_Å": {"H93–N160": 1.02, "O92–H93": 1.94, "N160–Hf55": 2.55}, "bonded_neighbours_Å": {"Hf55": "O92 2.01, O80 2.03, O70 2.06, O51 2.42, N145 2.27, N130 2.39, N160 2.55", "O92": "Hf82 1.98, Hf55 2.01", "H93": "N160 1.02", "N160": "H170 1.02, H93 1.02, C159 1.48, Hf55 2.55"}, "bader_charges_e": {"Hf55": 2.63, "O92": -1.29, "H93": 0.42, "N160": -1.13}, "gap_eV": {"r²SCAN+rVV10": 3.72, "HSE06-D3(BJ)": 4.51}, "dipole_e_Å": 0.89, "other_bonds_since_the_reactants": "O51–Hf55 formed"}, {"state": "the surface after the step", "is": "a minimum", "bonded_neighbours_Å": {"Hf55": "O92 1.96, O80 1.99, O70 2.05, O51 2.33, N145 2.28, N130 2.34", "O92": "Hf55 1.96, Hf82 2.02"}, "bader_charges_e": {"Hf55": 2.59, "O92": -1.28}, "gap_eV": {"r²SCAN+rVV10": 3.63, "HSE06-D3(BJ)": 4.62}, "band_edges_from_the_vacuum_eV": {"r²SCAN+rVV10": {"highest_filled": -4.98, "lowest_empty": -1.36}, "HSE06-D3(BJ)": {"highest_filled": -5.58, "lowest_empty": -0.96}}, "dipole_e_Å": 0.57, "other_bonds_since_the_reactants": "O51–Hf55 formed"}, {"state": "the leaving gas", "is": "a molecule of C₄H₁₁N", "lengths_Å": {"H93–N160": 1.01}, "bonded_neighbours_Å": {"H93": "N160 1.01", "N160": "H93 1.01, H170 1.01, C159 1.46"}, "bader_charges_e": {"H93": 0.34, "N160": -1.04}, "homo_lumo_gap_eV": {"r²SCAN+rVV10": 5.53, "HSE06-D3(BJ)": 6.01}}], "vibrations_at_its_top": {"method": "r²SCAN+rVV10, harmonic, with imaginary wavenumbers written as negative", "moving_atoms": "C4H11N", "zero_point_energy_less_the_reactants_eV": -0.09, "wavenumbers_per_cm": [3487, 3088, 3078, 3051, 3018, 3015, 3009, 2991, 2984, 2911, 1776, 1497, 1491, 1490, 1479, 1461, 1409, 1396, 1382, 1376, 1327, 1316, 1286, 1255, 1222, 1139, 1104, 1085, 1045, 969, 951, 861, 833, 744, 659, 574, 459, 359, 325, 284, 252, 153, 131, 120, 99, 47, 42, -656]}, "positions_Å": {"the saddle": "Hf55 4.12 4.73 16.77; Hf82 1.96 6.81 15.40; O92 2.94 6.55 17.14; H93 3.34 6.26 18.14; C156 7.26 4.65 22.06; C157 5.95 5.08 21.42; C158 6.13 6.25 20.46; C159 4.87 6.64 19.71; N160 4.35 5.58 18.84; H161 7.99 4.34 21.30; H162 7.71 5.47 22.63; H163 7.12 3.80 22.74; H164 5.53 4.22 20.87; H165 5.22 5.35 22.19; H166 6.91 5.99 19.74; H167 6.50 7.12 21.02; H168 4.10 6.93 20.45; H169 5.05 7.53 19.10; H170 4.09 4.80 19.44", "the surface after the step": "O51 3.87 2.85 15.23; Hf55 4.08 4.76 16.55; O70 5.89 5.43 15.86; O80 3.22 5.17 14.80; Hf82 2.00 6.82 15.45; O92 3.13 6.39 17.07; N130 5.23 3.06 17.68; N145 2.36 3.48 17.31"}}], "other_sorts_that_were_searched": [{"sort": "loss of an alkene", "equation": "C₄H₁₀N* → C₄H₈ + HN* + H*", "outcome": "The potential ranked it behind those above, so DFT didn't follow it."}], "rates": {"about": "Rates are by transition-state theory, from each named method's energies on r²SCAN+rVV10's structures, with a value for each temperature. The spread is the range of the methods' logarithms. rev-vdW-DF2 and optB88-vdW are close kin, so their agreement shows little. Gases are ideal, with their translation, rigid rotation, symmetry number and spin. Calculated vibrations are r²SCAN+rVV10's harmonic ones, of the whole molecule and of the surface's light atoms that it engages. A small imaginary one counts as real, and any under 50 cm⁻¹ is raised to that. Every site is taken to cover 0.2 nm², to match the calculated one, to ignore its neighbours and to trap each molecule that strikes it while it's empty. Desorption follows from that by detailed balance. “At once” marks a constant over kT/h, about 10¹³ s⁻¹, where this theory fails and no spread is given. A reaction's rate is how fast an unreacted site is converted for good, if that were its only reaction. A layer's group that leaves as a molecule counts as lost only once it's in the gas. Tunnelling, other conformers and a weakly bound molecule's free gliding are left out, so the spread isn't the whole error. These are single steps on an ideal face, and not rates of growth.", "celsius": [150, 250, 350, 450], "reactions": [{"equation": "C₄H₁₀N* + H* → BuNH₂", "vibrations": "calculated", "over_its_transition_state": {"log10_prefactor_per_second_at_250_C": 12.6, "arrhenius_activation_energy_eV_at_250_C": {"r²SCAN+rVV10": 0.62, "rev-vdW-DF2": 0.57, "optB88-vdW": 0.61, "HSE06-D3(BJ)": 0.61, "ωB97M-V": 0.73}, "log10_rate_constant_per_second": {"r²SCAN+rVV10": [5.2, 6.6, 7.6, 8.2], "rev-vdW-DF2": [5.8, 7.1, 7.9, 8.6], "optB88-vdW": [5.3, 6.7, 7.6, 8.3], "HSE06-D3(BJ)": [5.3, 6.7, 7.6, 8.3], "ωB97M-V": [3.9, 5.6, 6.7, 7.5], "spread": [1.9, 1.5, 1.2, 1.1]}}, "log10_reverse_rate_constant_per_second": {"r²SCAN+rVV10": [7.9, 8.8, 9.5, 10.0], "rev-vdW-DF2": [8.0, 8.9, 9.6, 10.0], "optB88-vdW": [7.5, 8.5, 9.3, 9.8], "HSE06-D3(BJ)": [7.9, 8.9, 9.5, 10.0], "ωB97M-V": [7.0, 8.2, 8.9, 9.5], "spread": [1.0, 0.7, 0.7, 0.5]}, "desorption_of_its_by_product": {"log10_prefactor_per_second_at_250_C": 18.0, "arrhenius_activation_energy_eV_at_250_C": {"r²SCAN+rVV10": 0.8, "rev-vdW-DF2": 0.69, "optB88-vdW": 0.92, "HSE06-D3(BJ)": 0.77, "ωB97M-V": 0.89}, "log10_rate_constant_per_second": {"r²SCAN+rVV10": [8.5, 10.3, 11.6, 12.4], "rev-vdW-DF2": [9.8, 11.4, 12.5, "at once"], "optB88-vdW": [7.0, 9.1, 10.6, 11.6], "HSE06-D3(BJ)": [8.9, 10.7, 11.8, 12.7], "ωB97M-V": [7.4, 9.5, 10.8, 11.8], "spread": [2.8, 2.3, 1.9, null]}}, "log10_rate_per_site_per_second": {"r²SCAN+rVV10": [5.1, 6.6, 7.5, 8.2], "rev-vdW-DF2": [5.8, 7.1, 7.9, 8.6], "optB88-vdW": [4.7, 6.6, 7.6, 8.3], "HSE06-D3(BJ)": [5.2, 6.7, 7.6, 8.3], "ωB97M-V": [3.8, 5.6, 6.7, 7.5], "spread": [2.0, 1.5, 1.2, 1.1]}}]}, "run_times": ["r²SCAN+rVV10 relaxation, with the learned potential PET-MAD choosing the steps, 2 runs (154 to 170 atoms): 70 to 188 s each on 16 vCPUs (AMD EPYC, Intel Xeon).", "r²SCAN+rVV10 single point, with a search for lower electronic states, 7 runs (154 to 170 atoms): 152 to 317 s each on 16 vCPUs (AMD EPYC, Intel Xeon).", "search for the step's paths with the learned potential PET-MAD and D3(BJ), 2 runs (170 atoms): 2,953 to 4,671 s each on 32 vCPUs (AMD EPYC, Intel Xeon).", "r²SCAN+rVV10 search for saddles and their ends in the DFT code, with the learned potential PET-MAD choosing the steps (170 atoms): 2,168 s on 16 vCPUs (Intel Xeon).", "r²SCAN+rVV10 relaxation of a molecule in the DFT code, with the learned potential PET-MAD choosing the steps (16 atoms): 23 s on 8 vCPUs (AMD EPYC).", "r²SCAN+rVV10 single point of a molecule in the DFT code, with a search for lower electronic states (16 atoms): 72 s on 8 vCPUs (Intel Xeon).", "rev-vdW-DF2 single point of a molecule in the DFT code, with a search for lower electronic states (16 atoms): 175 s on 8 vCPUs (Intel Xeon).", "optB88-vdW single point of a molecule in the DFT code, with a search for lower electronic states (16 atoms): 155 s on 8 vCPUs (Intel Xeon).", "HSE06-D3(BJ) single point of a molecule in the DFT code, with a search for lower electronic states (16 atoms): 62 s on 8 vCPUs (Intel Xeon).", "ωB97M-V single point of a molecule in the DFT code, with a search for lower electronic states (16 atoms): 270 s on 8 vCPUs (Intel Xeon).", "rev-vdW-DF2 single point, with a search for lower electronic states (170 atoms): 83 s on 16 vCPUs (AMD EPYC).", "optB88-vdW single point, with a search for lower electronic states (170 atoms): 99 s on 16 vCPUs (AMD EPYC).", "HSE06-D3(BJ) single point, with a search for lower electronic states (170 atoms): 476 s on 16 vCPUs (AMD EPYC).", "ωB97M-V single point, with a search for lower electronic states (170 atoms): 1,890 s on 16 vCPUs (AMD EPYC).", "rev-vdW-DF2 single points on 3 structures in the DFT code, with a search for lower electronic states (170 atoms): 319 s on 16 vCPUs (Intel Xeon).", "optB88-vdW single points on 3 structures in the DFT code, with a search for lower electronic states (170 atoms): 520 s on 16 vCPUs (Intel Xeon).", "HSE06-D3(BJ) single points on 3 structures in the DFT code, with a search for lower electronic states (170 atoms): 2,132 s on 16 vCPUs (Intel Xeon).", "ωB97M-V single points on 3 structures in the DFT code, with a search for lower electronic states (170 atoms): 5,930 s on 16 vCPUs (AMD EPYC).", "r²SCAN+rVV10 force constants by finite differences in the DFT code, 9 runs (154 to 170 atoms): 280 to 3,316 s each on 16 vCPUs (AMD EPYC, Intel Xeon).", "r²SCAN+rVV10 force constants by finite differences in the DFT code (16 atoms): 1,332 s on 8 vCPUs (Intel Xeon)."]}